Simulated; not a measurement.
{"formula": "MgAl2Se4", "space_group": "R-3m", "property": "effective masses", "method": {"name": "r²SCAN+rVV10 without spin–orbit coupling or phonons, as the bare bands' conductivity masses, averaged over each edge's carriers at 300 K", "program": "The DFT code and BoltzTraP2 26.3.1", "known_error": "In our tests against HSE06 with spin–orbit coupling, r²SCAN's mean masses were 8% off for the electrons of 12 semiconductors and 13% off for the holes of nine, which were mostly too light."}, "notes": ["A carrier's mass is the harmonic mean over directions.", "The distance to the next band is the least at one k-point, among the states within 0.1 eV of the edge.", "Spin–orbit coupling splits a degenerate valence top, and can make the holes' density-of-states mass lighter.", "Values are capped at 50 mₑ. A heavier mass is only rough, and the interpolation's noise can make it far too light.", "The remaining notes are on the crystal's structure and ground state.", "The gap in r²SCAN+rVV10 is typically 20 to 30% too narrow, by our tests."], "caution": "The crystal's structure or ground state is in some doubt; see the notes after the results.", "values": {"electron_mass_mₑ": 0.21, "electron_masses_by_direction_mₑ": {"in the ab plane": 0.18, "along c": 0.34}, "electron_density_of_states_mass_mₑ": 0.21, "effective_density_of_conduction_states_at_300_K_per_cm3": 2.5e+18, "conduction_bottom_at": "Γ", "distance_to_the_next_conduction_band_eV": 0.41, "hole_mass_mₑ": 2.2, "hole_masses_by_direction_mₑ": {"in the ab plane": 1.5, "along c": "over 50"}, "hole_density_of_states_mass_mₑ": 5.3, "effective_density_of_valence_states_at_300_K_per_cm3": 3.1e+20, "valence_top_at": "Γ", "distance_to_the_next_valence_band_eV": 0.0}, "structure": {"cell": {"a": 3.875, "c": 38.686}, "sites": [["Mg", "3a", 0, 0, 0], ["Al", "6c", 0, 0, 0.2372], ["Se", "6c", 0, 0, 0.1234], ["Se", "6c", 0, 0, 0.2962]], "relaxed_in": "r²SCAN+rVV10", "starting_structure": "a calculated one from the Materials Project"}, "ground_state": {"method": "r²SCAN+rVV10", "program": "dft", "energy_above_hull_meV_per_atom": 23, "magnetic_order": "none"}, "notes_on_the_results": {"notes": ["Holes, whose edge lies at Γ: 1.46 mₑ in the ab plane and 580 along c, with a harmonic mean of 2.18. Their density-of-states mass, with all bands and valleys, is 5.33 mₑ. Two bands meet at the edge.", "The remaining notes are on the crystal's structure and ground state.", "The crystal lies 23 meV per atom above another structure of this formula, one built by analogy with a form of ZnAl₂Se₄, in space group I-4."]}, "run_times": {"this_property": ["r²SCAN+rVV10 single point with band energies, 3 runs (7 atoms, 64 k-points): from 4 s (bands at 1 k-point) to 7 s (bands at 64 k-points) on 4 vCPUs (AMD EPYC), summing to 17 s.", "r²SCAN+rVV10 single point with band energies, 4 runs (7 atoms, 64 k-points): from 6 s (bands at 167 k-points) to 13 s (bands at 320 k-points) on 16 vCPUs (AMD EPYC), summing to 37 s.", "BoltzTraP2, band interpolation and Boltzmann transport (7 atoms, 6 bands, 501 irreducible k-points): 24 s on 4 vCPUs (AMD EPYC).", "Together these used 13 vCPU-minutes."]}}